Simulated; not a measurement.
{"formula": "LaCuOTe", "space_group": "P4/nmm", "property": "the band gap in LAK, TASK, mTASK or HLE17, semilocal stand-ins for a hybrid", "method": {"name": "a meta-GGA made for gaps, starting from the crystal as relaxed in r²SCAN", "program": "VASP 6.6.1", "settings": {"functional": "TASK"}, "run_in": "TASK", "in_general": "Each meta-GGA is self-consistent on the ground state's structure and magnetic order, without spin–orbit coupling. Against measured gaps, our mean signed errors for s–p semiconductors and for insulators over 4.5 eV were: TASK +0.1 and −0.5 eV, mTASK +0.4 and +0.5, LAK −0.2 and −2.4, HLE17 −0.3 and −1.7, and r²SCAN −0.6 and −2.5. All were low for oxides with empty d shells, and TASK averaged −0.7 in oxides and fluorides. VASP gives the levels, and our own scripts find the band edges. Any check in GPAW calls Libxc through a wrapper of our own for LAK and HLE17, and makes some of its PAW files afresh."}, "values": {"band_gap_in_TASK_in_eV": 1.93, "excess_of_the_least_direct_gap_over_the_band_gap_in_TASK_in_eV": 0}, "structure": {"origin_choice": 2, "cell": {"a": 4.178, "c": 9.376}, "sites": [["La", "2c", 0.25, 0.25, 0.3737], ["Cu", "2a", 0.75, 0.25, 0], ["O", "2b", 0.75, 0.25, 0.5], ["Te", "2c", 0.25, 0.25, 0.8266]], "relaxed_in": "r²SCAN", "starting_structure": "a calculated one from the Materials Project"}, "notes_on_the_results": {"notes": ["Band gap in TASK, by VASP, on the structure that r²SCAN gave: 1.93 eV, direct, at Γ.", "Band gap in r²SCAN itself, by our DFT code in the ground state: 1.48 eV, direct, at Γ."]}, "run_times": {"this_calculation": ["VASP, TASK ground state and band-edge search (8 atoms, 64 k-points): 7.4 min on 16 vCPUs (AMD EPYC)."]}}